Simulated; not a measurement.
{"formula": "ScCoNiGa", "space_group": "F-43m", "property": "relaxed structure and formation energy", "method": {"name": "r²SCAN", "program": "dft", "known_error": "On magnetic metals in our tests, it missed measured formation enthalpies by 0.08 eV per atom and volumes by 2% on average. Its competing phases and elements may have used any of our builds. Put on one zero, their energies agreed within 0.13 meV per atom in nine of ten, but about one magnetic run in fifty ended in another state."}, "notes": ["A learned potential took the relaxation's first steps, and DFT finished it. No distortion of lower symmetry was looked for, except any that an order of spins or orbitals brings, so the crystal may be unstable against one.", "The hull is built from a list of measured and predicted phases of these elements, in the same method. Most of those were relaxed by a learned potential and then loosely by DFT, which in a few left the potential's cell as it was.", "In our tests the cohesive energies of 22 transition metals missed by 0.4 eV per atom on average, and a compound carries its elements' errors in proportion.", "The states at the Fermi level are averaged over about 0.1 eV.", "Our list of phases has no other structure of this formula, so none was compared.", "r²SCAN puts the magnetic metals Cr, Fe and Co too low in energy beside many of their compounds, so one that has been made can seem unstable, most of all where that element is among its competing phases. In our tests, the formation energies of CoSb, Co₂P, Zr₂Co, HfCo₂, FeGe, FeSi and Cr₃Si lay about 0.1 to 0.2 eV per atom above measured ones, but those of Pt's alloys with Cr or Fe (CrPt₃, FePt, FePt₃ and Fe₃Pt) lay about as far below.", "r²SCAN can give a metal moments that are too large, or that the real one lacks, and can choose the wrong order."], "caution": "Some of these results are doubtful; see the notes after them.", "values": {"formation_energy_eV_per_atom": -0.488, "energy_above_hull_meV_per_atom": 22, "cohesive_energy_eV_per_atom": 4.55, "band_gap_eV": 0.0, "states_at_fermi_level_per_eV_per_atom": 0.35, "unenhanced_sommerfeld_coefficient_mJ_per_K2_per_mol_of_atoms": 0.81, "density_g_per_cm3": 7.14, "volume_Å3_per_atom": 13.5, "magnetic_order": "antiferromagnetic", "kind_of_order_is_decided_in_this_method": true, "net_moment_μB_per_formula_unit": 0.0, "dimensions_of_bonding": 3, "is_polar": false, "nearest_neighbours_Å": {"Co–Ga": 2.6, "Sc–Ni": 2.6}, "neighbours": {"Sc": "4 Ni at 2.60 Å, 4 Co at 2.60 Å and 6 Ga at 3.00 Å", "Co": "4 Ga at 2.60 Å, 4 Sc at 2.60 Å and 6 Ni at 3.00 Å", "Ni": "4 Sc at 2.60 Å, 4 Ga at 2.60 Å and 6 Co at 3.00 Å", "Ga": "4 Co at 2.60 Å, 4 Ni at 2.60 Å and 6 Sc at 3.00 Å"}, "lowest_mixture_of_other_formulas": [{"formula": "ScNiGa", "space_group": "Pnma", "share_of_atoms": 0.75, "formation_energy_eV_per_atom": -0.68, "structure_is_by_analogy": true}, {"formula": "Co", "share_of_atoms": 0.25}], "energy_above_that_mixture_meV_per_atom": 22}, "structure": {"cell": {"a": 6}, "sites": [["Sc", "4a", 0, 0, 0], ["Co", "4c", 0.25, 0.25, 0.25], ["Ni", "4d", 0.75, 0.75, 0.75], ["Ga", "4b", 0.5, 0.5, 0.5]], "relaxed_in": "r²SCAN", "before_relaxation": {"source": "a calculated one from the Open Quantum Materials Database", "space_group": "F-43m", "cell": {"a": 6.004}, "sites": [["Sc", "4a", 0, 0, 0], ["Co", "4c", 0.25, 0.25, 0.25], ["Ni", "4d", 0.75, 0.75, 0.75], ["Ga", "4b", 0.5, 0.5, 0.5]]}}, "notes_on_the_results": {"notes": ["The formation energy is relative to hcp Sc (ferromagnetic in r²SCAN, unlike the real metal; the moments lower that metal by about 40 meV per Sc atom), ferromagnetic fcc Co (lower in r²SCAN than its usual form), ferromagnetic fcc Ni and α-Ga.", "In its magnetic order, a distortion strains the crystal by up to 0.3%, which is averaged out in the structure that is given."]}, "run_times": {"relaxation_and_ground_state": ["The learned potential PET-OMat, first guess at the structure, which DFT may not use (4 atoms): 9 s on 4 vCPUs (AMD EPYC).", "r²SCAN single point, 8 runs: from 6 s (4 atoms, 6×6×6 k-mesh, spin-polarised) to 26 s (8 atoms, 512 k-points, spin-polarised, light settings) on 4 vCPUs (AMD EPYC), summing to 98 s.", "r²SCAN single point, 2 runs (spin-polarised): 14 s (16 atoms, 256 k-points, light settings) and 22 s (8 atoms, 2,048 k-points) on 16 vCPUs (AMD EPYC).", "r²SCAN relaxation (4 atoms, 9×9×9 k-mesh, spin-polarised, 4 steps): 7 s on 4 vCPUs (AMD EPYC).", "r²SCAN relaxation, 2 runs (spin-polarised, 4 steps): 13 s (4 atoms, 16×16×16 k-mesh) and 41 s (8 atoms, 2,048 k-points) on 16 vCPUs (AMD EPYC).", "r²SCAN single point with band energies (8 atoms, 2,048 k-points, bands at 207 k-points, spin-polarised): 35 s on 16 vCPUs (AMD EPYC).", "Together these used 41 vCPU-minutes."]}}